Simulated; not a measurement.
{"material": "rutile TiO₂ with 2 Al for Ti and 1 O vacancy in 8 formula units, in the lowest arrangement found, as a (101) film strained 50% of the way to the lattice of IrO₂", "wanted": "its permittivity, soft modes and gap, as a capacitor's dielectric", "series": ["rutile TiO₂ with n times 2 Al for Ti and 1 O vacancy, in the lowest arrangement found, as a (101) film strained 50% of the way to the lattice of IrO₂: the share changes", "rutile TiO₂ with 2 Al for Ti and 1 O vacancy in 8 formula units, in the lowest arrangement found, as a (hkl) film strained 50% of the way to the lattice of IrO₂: the film's plane changes", "rutile TiO₂ with 2 Al for Ti and 1 O vacancy in 8 formula units, in the lowest arrangement found, as a (101) film strained 50% of the way to the lattice of an electrode: the electrode changes", "rutile TiO₂ with 2 Al for Ti and 1 O vacancy in 8 formula units, in the lowest arrangement found, as a (101) film strained towards the lattice of IrO₂: the share of the misfit changes"], "method": "Plane-wave PAW DFT in VASP 6.6.1 (a patched build, r10), at 0 K and without spin, in a neutral periodic cell, Ti₆Al₂O₁₅. It has a cutoff of 600 eV, mostly the GW potentials, a correction for Pulay stress, and 16 k-points, moved a quarter of a step off Γ. The learned potential PET-MAD relaxed all 16 distinct arrangements of the added and missing atoms, and the film keeps the stress-free cell's. It then searched for distortions from 33 shaken starts, and PBEsol relaxed its lowest 2 minima and went on from the lowest. The arrangements had two searches, of which the second and longer favoured symmetric ones, and replaced the first only if PBEsol put it 3 meV per formula unit lower. As the cell repeats, its added Al atoms form endless sheets of sites under 4.7 Å apart. Each functional relaxed the atoms and the lattice itself, and went on downhill wherever a vibration at Γ was unstable, alone or with a strain, whose stiffness was taken from the learned potential. So only distortions with this cell's period were tried. The film is a bulk cell with no surfaces, which can stretch and shear out of its plane. Its strain is counted from the stress-free cell's lattice in the same functional, with the shear that its dopants' order gives it, and is positive in tension. The electrode gives only its lattice, which is relaxed in that functional without spin. The misfit is between the two crystals' lattices, each averaged to its ideal phase's symmetry. Force constants are by central differences: along all 66 directions in PBEsol, and along the soft and polar ones (9 in r²SCAN+rVV10 and 10 in the LDA) in the others, with PBEsol's between the rest. Optical permittivities and Born charges are by perturbation theory, which VASP doesn't have for meta-GGAs. So each permittivity that is labelled r²SCAN+rVV10 has that functional's structure and forces, but PBEsol's optical part and Born charges on that structure. For fields of 1 MV/cm, the atoms are relaxed at fixed strain under the field's forces on their zero-field Born charges, with the symmetry that the field leaves. Gaps are on a finer mesh through Γ. A hybrid's is for the r²SCAN+rVV10 structure, as PBEsol's gap there plus the hybrid's change from it on a coarse mesh. The dielectric-dependent hybrid is PBE0 with its share of exact exchange set to 1 over PBEsol's mean optical permittivity there.", "definitions": "Permittivities are relative and at fixed strain, for one domain with classical ions at 0 K, and have no part from moving walls, hopping defects or carriers. a, b and c are the conventional axes of the ideal rutile structure, as this cell deforms them. Where it shears them, values along a, b and c are along the three perpendicular directions that lie nearest to them. A mean is a third of the trace. A numerical range is for every force constant being 0.1 eV/Å² stiffer or softer, and a permittivity is given as over a value where a direction that carries a dipole is too flat to resolve. The permittivity between two fields is the change in electric displacement over the change in field, each applied to the relaxed cell. An axis's soft mode is the lowest transverse vibration that gives at least a tenth of the ions' permittivity along it, or else the one that gives most. Where several give about a tenth, a slight change in the forces can change which that is. Even with no strain, a film's plane can split equal vibrations, and so their share. A negative frequency is an imaginary one. A polar distortion is one that allows a polarisation which the ions on their ideal sites wouldn't, and may be only a dopant's off-centring. Shifts are from the nearest ideal sites, less the anions' mean shift. Their polarisation has no part from the electrons, and includes that of the atoms that move around a dopant or vacancy, which isn't ferroelectricity. Space groups hold within 0.012 Å, and coordinations are Hoppe's effective ones. A cell's framework is the bonds of the cations on Ti's sites, up to 1.3 times each one's mean length. The cell counts as its phase while it keeps most of the ideal framework's bonds, gains few others, and keeps roughly its shape, so it may be tilted, distorted, or rebuilt around a dopant.", "known_errors": ["Against measurements, where the first method is judged by marks that were set beforehand. In these checks alone, a cell with any polar distortion counts as having a 1/ε of 0, since none of the measured crystals is ferroelectric.", "1/ε of rutile, anatase, SnO₂ and GeO₂ at room temperature, in r²SCAN+rVV10, PBEsol and the LDA: 7 values are off by a mean 27%, 31% and 21%, or with signs −23%, −31% and −19% (mark 20%). That misses.", "1/ε of rutile, titanates and BaZrO₃ under 50 K, in r²SCAN+rVV10, PBEsol and the LDA: 6 values are off by a mean 32%, 49% and 31%, or with signs −27%, −49% and −2.7% (mark 20%). That misses.", "1/ε between undoped oxides or their axes, in r²SCAN+rVV10, PBEsol and the LDA: 20 changes are off by 23%, 24% and 26% of their mean size (mark 50%); the sign is right in 20, 20 and 20 of 20 (mark 80%). That passes. Scored again afterwards, with each polar cell's own permittivity: 20 changes are off by 24%, 26% and 26% of their mean size; the sign is right in 20, 19 and 20 of 20.", "1/ε with doping or alloying, in rutile, perovskites and MgO, where Al in rutile has only a sign, in r²SCAN+rVV10, PBEsol and the LDA: 7 changes are off by 132%, 122% and 136% of their mean size (mark 50%); the sign is right in 8, 5 and 7 of 10 (mark 80%). That misses. Scored again afterwards, with each polar cell's own permittivity: 7 changes are off by 62%, 72% and 63% of their mean size; the sign is right in 8, 6 and 7 of 10.", "Anatase's soft mode under strain, with no measurement on strained rutile, in r²SCAN+rVV10, PBEsol and the LDA: 3 changes are off by 113%, 121% and 62% of their mean size (mark 50%); the sign is right in 3, 3 and 3 of 3 (mark 100%). That misses.", "SrTiO₃'s permittivity between ±1 MV/cm at room temperature, from a fit that is probably extrapolated, and which of two directions in rutile a field lowers more, in r²SCAN+rVV10, PBEsol and the LDA: 1 value is off by 39%, 54% and 17%, or with signs 39%, 54% and 17% (mark 30%); the sign is right in 1, 1 and 1 of 1 (mark 100%). That misses.", "Undoped oxides' soft modes at room temperature, in r²SCAN+rVV10, PBEsol and the LDA: 11 values are off by a mean 17%, 27% and 15%, or with signs −14%, −27% and −9% (mark 15%). That misses.", "Lattice constants from rutile to RuO₂, IrO₂ and SnO₂, in r²SCAN+rVV10, PBEsol and the LDA: 6 changes are off by 10%, 17% and 16% of their mean size (mark 20%); the sign is right in 6, 6 and 6 of 6 (mark 100%). That passes.", "Undoped oxides' lattice constants at room temperature, in r²SCAN+rVV10, PBEsol and the LDA: 12 values are off by a mean 0.2%, 0.3% and 1.2%, or with signs −0.2%, −0.3% and −1.2% (mark 0.5%). That passes.", "Undoped oxides' optical permittivity, which for the first method is PBEsol's on its structure, in r²SCAN+rVV10, PBEsol and the LDA: 7 values are off by a mean 15%, 16% and 15%, or with signs 15%, 16% and 15% (mark 10%). That misses.", "Undoped oxides' gaps, mostly optical ones, in HSE06, the dielectric-dependent hybrid, r²SCAN+rVV10, PBEsol and the LDA: 18 values are off by a mean 8%, 6%, 29%, 42% and 40%, or with signs −2.6%, 3.0%, −29%, −42% and −40% (mark 10%); 11 changes are off by 38%, 20%, 38%, 48% and 43% of their mean size (mark 50%); the sign is right in 10, 11, 10, 9 and 10 of 11 (mark 80%). That passes.", "Undoped rutile TiO₂ is much too soft here. Its permittivity in r²SCAN+rVV10 is about 270 along a and 440 along c, against a measured 90 and 167 at room temperature, and 115 and 251 at 4 K (Samara and Peercy). So it probably turns polar too readily with strain or dopants. In PBEsol even the stress-free crystal distorts, by its vibration at (½, ½, ¼), which the real one doesn't.", "A ferroelectric cell's permittivity is that of one frozen domain. So a dopant or strain that makes it more polar can lower it here, and yet raise it at room temperature, by bringing the Curie point nearer. No such permittivity has a check against measurements.", "A finer k-mesh moved a soft mode's force constant by up to 0.1 eV/Å² in rutile, anatase and SrTiO₃, which is about 3% of a permittivity of 100, and 30% of one of 1,000. Equivalent axes can differ by as much. Four cases were repeated whole on finer meshes, which moved their gaps by under 1%.", "In the first 63 repeats in Quantum ESPRESSO, with other potentials, PBEsol's 1/ε differed by a median 3%. Soft crystals differed more: KTaO₃'s permittivity was about 330 here and 2,500 there, and BaO's 109 and 75.", "A doped cell is one arrangement, and not an average over them. So the arrangement, and the cell's shape, can decide the sign of a change, and of a trend with the share.", "The learned potential slightly favours polar forms. Of the first 135 cells that were searched again from another seed, two ended lower, by 1 and 4 meV per formula unit. "], "doubts": ["Some of these results are doubtful; see the notes after them."], "static_permittivity_normal_to_the_film": {"r²SCAN+rVV10": 59.5, "PBEsol": 67.7, "LDA": 59.4}, "static_permittivity_along_a_b_c": {"r²SCAN+rVV10": [30.1, 29.2, 68.4], "PBEsol": [30.0, 29.1, 78.5], "LDA": [32.1, 31.1, 68.2]}, "mean_static_permittivity": {"r²SCAN+rVV10": 42.6, "PBEsol": 45.9, "LDA": 43.8}, "principal_static_permittivities": {"r²SCAN+rVV10": [28.2, 30.6, 68.9], "PBEsol": [28.6, 29.8, 79.2], "LDA": [27.9, 35.0, 68.5]}, "optical_permittivity_along_a_b_c": {"PBEsol on the r²SCAN+rVV10 structure": [5.61, 5.55, 6.52], "PBEsol": [5.56, 5.49, 6.47], "LDA": [5.67, 5.61, 6.56]}, "normal to the film": {"static_permittivity's_numerical_range": {"r²SCAN+rVV10": [58.2, 60.9], "PBEsol": [66.0, 69.7], "LDA": [58.1, 60.7]}, "permittivity_between_fields_of_±1_MV_per_cm": {"r²SCAN+rVV10": 58.8, "PBEsol": 66.5, "LDA": 58.7}, "polarisation_gained_in_each_field_uC_per_cm2": {"r²SCAN+rVV10": [5.01, 5.22], "PBEsol": [5.57, 6.03], "LDA": [5.03, 5.19]}, "energy_stored_in_each_field_J_per_cm3": {"r²SCAN+rVV10": [2.45, 2.6], "PBEsol": [2.71, 3.0], "LDA": [2.47, 2.59]}}, "soft_mode_along_a_b_c_per_cm": {"r²SCAN+rVV10": [275, 275, 131], "PBEsol": [264, 264, 128], "LDA": [271, 271, 125]}, "its_share_of_the_ions'_permittivity": {"r²SCAN+rVV10": [0.15, 0.15, 0.24], "PBEsol": [0.16, 0.17, 0.41], "LDA": [0.11, 0.12, 0.13]}, "the_cell's_lowest_and_highest_optical_vibration_per_cm": {"PBEsol": [92, 851]}, "gap_eV": {"r²SCAN+rVV10": 2.57, "PBEsol": 2.17, "LDA": 2.14, "HSE06": 3.8, "dielectric-dependent hybrid": 3.78}, "dielectric-dependent_hybrid's_share_of_exact_exchange": 0.17, "space_group": {"r²SCAN+rVV10": "P1, whose arrangement is itself polar", "PBEsol": "P1, whose arrangement is itself polar", "LDA": "P1, whose arrangement is itself polar"}, "a_b_c_A": {"r²SCAN+rVV10": [4.561, 4.504, 2.956], "PBEsol": [4.573, 4.511, 2.951], "LDA": [4.532, 4.472, 2.93]}, "angles_deg": {"r²SCAN+rVV10": [89.6, 89.8, 88.3], "PBEsol": [89.6, 89.7, 88.1], "LDA": [89.6, 89.8, 88.3]}, "volume_per_formula_unit_A3": {"r²SCAN+rVV10": 30.35, "PBEsol": 30.42, "LDA": 29.68}, "mean_polar_shift_of_Ti_along_a_b_c_A": {"r²SCAN+rVV10": [-0.038, -0.037, 0.043], "PBEsol": [-0.043, -0.041, 0.046], "LDA": [-0.033, -0.032, 0.041]}, "polarisation_of_the_ions'_shifts_by_formal_charges_uC_per_cm2": {"r²SCAN+rVV10": 12.3, "PBEsol": 13.5, "LDA": 11.4}, "as_a_film": {"normal_along_a_b_c": [0.54, -0.01, 0.84], "electrode's_a_c_A": {"r²SCAN+rVV10": [4.474, 3.161], "PBEsol": [4.472, 3.154], "LDA": [4.44, 3.14]}, "strain_of_a_c_that_sets_the_plane_percent": {"r²SCAN+rVV10": [-0.66, 3.51], "PBEsol": [-0.83, 3.51], "LDA": [-0.71, 3.63]}, "mean_stress_in_the_plane_GPa": {"r²SCAN+rVV10": 0.1, "PBEsol": -0.3, "LDA": 0.0}, "energy_over_the_stress-free_cell_meV_per_formula_unit": {"r²SCAN+rVV10": 0.8, "PBEsol": 0.9, "LDA": 0.8}}, "what_explains_them_in_r²SCAN+rVV10": {"by_element": {"Al": {"mean_bond_A": 1.874, "shortest_bond_A": 1.781, "coordination": 5.4, "largest_shift_A": 0.28, "mean_PBEsol_born_charge_along_a_b_c_e": [3.47, 3.43, 3.51]}, "Ti": {"mean_bond_A": 1.927, "shortest_bond_A": 1.751, "coordination": 5.4, "largest_shift_A": 0.44, "mean_PBEsol_born_charge_along_a_b_c_e": [5.24, 5.16, 6.38]}, "O": {"largest_shift_A": 0.28, "mean_PBEsol_born_charge_along_a_b_c_e": [-2.56, -2.52, -3.02]}}, "framework's_bonds": {"ideal": 45, "lost": 0, "new": 0}, "cations_on_the_sites_beside_each_anion_vacancy": ["Al Ti Ti"], "valence_edge": {"over_the_mean_potential_at_the_oxygen_cores_eV": 122.68, "elements'_shares": {"O": 0.98}}, "conduction_edge": {"over_the_mean_potential_at_the_oxygen_cores_eV": 125.25, "elements'_shares": {"Ti": 0.89, "O": 0.09}}}, "changes": {"from": "rutile TiO₂ with 2 Al for Ti and 1 O vacancy in 8 formula units, in the lowest arrangement found, as a (101) film at 0% biaxial strain", "1000 over the static permittivity normal to the film": {"r²SCAN+rVV10": -0.2, "PBEsol": -0.1, "LDA": -0.3, "methods_agree_on_the_sign": "too close to tell"}, "1000 over the mean static permittivity": {"r²SCAN+rVV10": -0.3, "PBEsol": -0.3, "LDA": -0.3, "methods_agree_on_the_sign": "too close to tell"}, "the permittivity between fields of ±1 MV/cm normal to the film": {"r²SCAN+rVV10": 0.7, "PBEsol": 0.7, "LDA": 0.7, "methods_agree_on_the_sign": "too close to tell"}, "the gap, in eV": {"r²SCAN+rVV10": 0.0, "PBEsol": 0.0, "LDA": 0.0, "HSE06": 0.0, "dielectric-dependent hybrid": 0.0, "methods_agree_on_the_sign": "too close to tell"}}, "r²SCAN+rVV10_structure": {"cell_A": [[4.627, 4.57, -0.068], [4.493, -4.438, -0.102], [-4.695, -0.086, -5.826]], "fractional_positions": {"Al": "0.3689 0.8677 0.7350; 0.8748 0.3954 0.7910", "Ti": "0.1055 0.6323 0.2629; 0.3232 0.2537 0.5060; 0.5827 0.1010 0.2029; 0.9820 0.9973 0.9949; 0.7377 0.7508 0.5040; 0.4702 0.4949 0.9909", "O": "0.3710 0.1732 0.7385; 0.3686 0.5658 0.7389; 0.0563 0.7552 0.5056; 0.4505 0.7501 0.5048; 0.1324 0.3208 0.2603; 0.1356 0.9403 0.2613; 0.1908 0.4965 0.9974; 0.8788 0.0812 0.7554; 0.8834 0.6734 0.7557; 0.6065 0.2577 0.5115; 0.6310 0.4246 0.2528; 0.2929 0.9916 0.9789; 0.6850 0.9912 0.9867; 0.6252 0.8266 0.2521; 0.8020 0.5085 0.0127"}}, "notes_on_the_results": {"doubts": ["Since the film keeps the shear of its dopants' order, lengths in its plane differ by up to 1.2% in r²SCAN+rVV10 from those of an unsheared film on that electrode, whose permittivity could differ by tens of percent."]}, "run_times": ["a search with the learned potential PET-MAD, 3 runs (12 to 23 atoms): 35 to 105 s each on 16 vCPUs (AMD EPYC, Intel Xeon).", "a search with the learned potential PET-MAD (23 atoms): 110 s on 32 vCPUs (Intel Xeon).", "PBEsol relaxation in VASP, 11 runs (12 to 23 atoms): 138 to 295 s each on 16 vCPUs (AMD EPYC, Intel Xeon).", "PBEsol forces on displaced atoms in VASP, 16 runs (23 atoms): 573 to 1,400 s each on 16 vCPUs (AMD EPYC, Intel Xeon).", "r²SCAN+rVV10 relaxation in VASP, 3 runs (12 to 23 atoms): 669 to 990 s each on 16 vCPUs (AMD EPYC).", "PBEsol permittivity and Born charges by perturbation theory in VASP, 3 runs (23 atoms): 724 to 1,410 s each on 16 vCPUs (AMD EPYC, Intel Xeon).", "r²SCAN+rVV10 forces on displaced atoms in VASP, 11 runs (23 atoms): 610 to 1,636 s each on 16 vCPUs (AMD EPYC, Intel Xeon).", "r²SCAN+rVV10 relaxation under constant forces in VASP, 2 runs (23 atoms): 803 to 966 s each on 16 vCPUs (AMD EPYC, Intel Xeon).", "r²SCAN+rVV10 levels on a fine mesh in VASP (23 atoms): 428 s on 16 vCPUs (AMD EPYC).", "PBEsol relaxation under constant forces in VASP, 2 runs (23 atoms): 247 to 250 s each on 16 vCPUs (AMD EPYC).", "PBEsol levels on a fine mesh in VASP, 3 runs (23 atoms): 193 to 267 s each on 16 vCPUs (AMD EPYC).", "LDA relaxation in VASP, 3 runs (12 to 23 atoms): 231 to 499 s each on 16 vCPUs (AMD EPYC, Intel Xeon).", "LDA forces on displaced atoms in VASP, 5 runs (23 atoms): 158 to 824 s each on 16 vCPUs (AMD EPYC).", "LDA permittivity and Born charges by perturbation theory in VASP (23 atoms): 671 s on 16 vCPUs (AMD EPYC).", "LDA relaxation under constant forces in VASP, 2 runs (23 atoms): 173 to 200 s each on 16 vCPUs (AMD EPYC).", "LDA levels on a fine mesh in VASP (23 atoms): 179 s on 16 vCPUs (AMD EPYC).", "HSE06 single point in VASP, 2 runs (23 atoms): 455 to 661 s each on 32 vCPUs (AMD EPYC, Intel Xeon).", "dielectric-dependent hybrid single point in VASP (23 atoms): 402 s on 32 vCPUs (AMD EPYC)."]}